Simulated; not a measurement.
{"material": "amorphous SiO₂/largely crystalline HfO₂ with an oxide layer of 75% Y and 25% Li", "family": "dipole layers between amorphous silica and largely crystalline hafnia", "design": {"dopant": "Li", "codopant": "Y", "share": 75}, "added_cations_1e14_per_cm2": {"Li": 1.81, "Y": 5.44}, "method": "Learned potentials made this structure. NEP89 quenched the two films, and PET-MAD relaxed them, and then, with every mass set to 25 u, melted the middle of the stack at 5000 K, held it at 3200 K for 4.5 ps, cooled it to 1400 K in 9 ps and then to 100 K, and relaxed it. r²SCAN at 500 eV (PAW, Γ point, dipole correction) then relaxed it for up to 12 steps, towards 0.12 eV/Å. Atoms tagged 0 stayed where the potentials put them, and those tagged 2 moved as one body. The undoped stacks' and crystalline oxides' values were calculated beforehand in the DFT code, with the same PAW files. A threshold shift is the vacuum step of a blank, which is the same stack with a layer of HfO₂, less this stack's.", "check_against_measurements": "This method missed its check: for six elements, differences between mean shifts were 0.32 V off, where 0.25 was allowed and predicting no change gives 0.44. That supports a large change's direction, and not its size. The other quantities are unchecked. No measured shift was compared for Li. Measured with Y alone, in other stacks: −0.14 V for 0.1 nm of its oxide, and −0.22 V for 0.7 nm (Zheng et al., IEEE Transactions on Electron Devices, 2022).", "limits": "There is no silicon channel, gate metal or fixed charge, and the layer was put at the interface by hand. The potentials have no explicit long-range electrostatics. PET-MAD's energies favour large dipoles more than r²SCAN's do, so it probably exaggerates differences between layers. The slab's free faces can set its gap. The melt's height is fixed by an assumed volume for each oxide, which the added thickness mostly repeats.", "note": "This is one small glass. Its step scatters from glass to glass by 0.6 to 1.2 V, depending on the layer, so only the mean of many is a prediction. A state's shares are as the DFT code divides it among the atoms, and another division would give other shares.", "zero_of_the_shifts": "The blank only adds HfO₂ to HfO₂, which should shift nothing, yet its vacuum step lies 0.26 ± 0.05 V from that of the stack with no layer, for an unknown cause. So the zero of these shifts is unsure by about that much, and those from the blank were mostly more negative than the measured ones.", "threshold_shift_of_all_cells_V": {"mean": -0.529, "standard_error": 0.073, "cells": 128, "mean_from_the_stack_with_no_layer": -0.265}, "r2SCAN": {"vacuum_step_hafnia_less_silica_eV": -1.108, "slab_gap_eV": 4.373, "highest_filled_state_shares": {"Si": 0.0, "O": 0.95, "Hf": 0.04, "Y": 0.0, "Li": 0.0}, "lowest_empty_state_shares": {"Si": 0.0, "O": 0.39, "Hf": 0.61, "Y": 0.0, "Li": 0.0}, "threshold_shift_V": -0.586, "largest_force_left_eV_per_angstrom": 0.071, "dopants": {"Li": {"effective_coordination_number": 3.4, "oxygen_bond_angstrom": 1.983, "share_of_its_oxygens_on_Si": 1.0, "share_of_its_oxygens_on_Hf": 0.0}, "Y": {"effective_coordination_number": 5.07, "oxygen_bond_angstrom": 2.263, "share_of_its_oxygens_on_Si": 0.54, "share_of_its_oxygens_on_Hf": 0.46}}, "Si_O_Si_bridges": 39, "oxygens_on_one_Si": 18, "O_O_bonds": 0}, "structure_from_the_learned_potentials": {"cell_angstrom": [10.5, 10.5, 29.0], "elements": "Si O O O O O Si O O O O O Si Si O Si O O O Si O O O Si O Si Si Si O O Si Si O Si Si Si O O O Si Si O Si O O Si O O O O O Si O Si O O O O Si O Si O Si O O O O O O O O O O O O O O O Hf Hf O O O O O Hf Hf Hf Hf O O O O O O O Hf O Hf Hf O Hf O Hf Hf O O O O O Hf O O O O O O Hf O O O Hf O O Hf Hf O Hf O O Hf O Hf Hf O Hf O O O O O O Hf Hf Y Y O O O O O Y O O Y Li Li O Y O O Y", "tags": "110111110011111110000100100001110110001000001000001010101010001011100111111222121221212111212211212222212221112112122112121111122212212211122211111111111111111111", "positions_angstrom": [[9.551, 1.092, 11.755], [1.367, 6.63, 12.426], [5.498, 1.942, 7.887], [5.526, 7.622, 12.112], [7.958, 1.414, 11.847], [3.667, 7.271, 10.371], [2.433, 6.604, 9.532], [4.351, 2.198, 15.367], [8.62, 5.064, 6.788], [3.021, 6.167, 8.094], [2.75, 1.174, 12.202], [8.36, 7.125, 11.765], [4.941, 8.271, 10.77], [6.759, 1.515, 12.934], [1.903, 5.291, 10.279], [0.021, 3.837, 16.708], [6.944, 1.901, 16.372], [2.45, 4.68, 5.885], [6.457, 4.384, 8.116], [3.416, 8.642, 6.349], [3.221, 0.674, 7.527], [8.224, 5.798, 9.386], [1.993, 8.897, 7.145], [6.089, 3.212, 7.065], [1.208, 10.479, 17.786], [8.752, 9.887, 7.41], [2.376, 6.126, 6.579], [6.188, 8.374, 7.9], [5.011, 3.895, 6.062], [3.877, 1.599, 9.977], [1.07, 5.215, 11.714], [4.048, 0.78, 11.37], [9.232, 0.253, 6.11], [8.442, 5.685, 11.008], [0.154, 1.814, 14.567], [0.744, 7.982, 7.671], [3.233, 3.182, 7.88], [9.786, 8.64, 7.582], [1.147, 7.61, 9.234], [7.53, 5.58, 7.904], [8.826, 3.444, 6.689], [0.48, 1.343, 7.728], [0.002, 1.269, 6.168], [3.533, 9.895, 5.318], [9.954, 5.111, 11.323], [3.462, 3.5, 6.281], [7.404, 2.807, 6.217], [4.726, 8.61, 7.282], [8.807, 0.345, 8.729], [3.287, 2.171, 5.374], [6.672, 5.562, 14.26], [3.953, 1.818, 8.429], [9.946, 10.071, 11.713], [2.821, 0.724, 5.921], [6.859, 4.102, 18.118], [9.991, 2.781, 5.761], [4.762, 4.47, 12.819], [9.069, 2.975, 8.231], [6.369, 4.512, 13.036], [6.768, 6.92, 7.481], [9.789, 1.638, 8.788], [0.836, 6.633, 6.741], [7.369, 5.388, 19.035], [7.237, 9.408, 7.236], [5.298, 1.457, 12.186], [10.187, 1.828, 10.364], [10.333, 1.914, 12.939], [3.229, 7.18, 5.668], [1.272, 0.677, 5.407], [7.273, 4.759, 11.696], [0.524, 5.346, 16.714], [5.99, 8.424, 9.518], [8.992, 8.849, 20.072], [3.695, 5.381, 19.676], [9.041, 0.149, 18.097], [10.053, 5.36, 23.633], [1.996, 5.366, 23.672], [7.564, 3.618, 21.864], [10.497, 3.355, 19.636], [0.848, 0.11, 23.252], [1.057, 8.892, 19.823], [10.09, 3.609, 21.675], [1.997, 8.859, 23.672], [3.849, 1.873, 20.04], [4.798, 5.372, 23.614], [2.498, 9.004, 18.293], [3.428, 8.864, 22.137], [7.819, 1.826, 18.206], [2.376, 5.152, 17.903], [3.941, 0.03, 17.852], [4.799, 1.871, 23.615], [1.829, 7.072, 18.311], [10.09, 7.112, 21.676], [4.839, 7.116, 21.655], [2.238, 8.594, 16.127], [6.552, 10.482, 17.985], [8.681, 5.367, 22.16], [4.358, 7.776, 17.778], [8.68, 1.867, 22.159], [0.848, 7.112, 23.254], [7.566, 7.119, 21.864], [6.089, 0.12, 23.247], [4.798, 8.869, 23.611], [3.86, 7.557, 15.92], [0.85, 3.611, 23.254], [2.31, 0.112, 21.854], [4.838, 3.615, 21.659], [5.349, 8.659, 15.109], [1.747, 1.931, 14.893], [6.986, 6.83, 18.338], [6.09, 3.618, 23.247], [9.396, 3.316, 17.82], [6.263, 8.855, 19.801], [7.238, 5.369, 23.677], [8.942, 1.937, 20.021], [2.312, 3.615, 21.857], [10.053, 8.868, 23.631], [7.839, 8.826, 18.405], [6.284, 1.934, 19.51], [2.0, 1.861, 23.672], [6.855, 0.301, 13.985], [6.09, 7.119, 23.244], [3.734, 8.888, 20.005], [10.068, 3.171, 15.31], [5.137, 7.194, 19.589], [4.981, 3.557, 19.559], [6.765, 3.007, 13.646], [3.43, 1.864, 22.14], [7.241, 1.871, 23.682], [7.562, 0.121, 21.865], [6.348, 10.384, 15.892], [7.238, 8.87, 23.678], [3.428, 5.366, 22.139], [5.088, 0.173, 19.53], [2.31, 7.114, 21.852], [8.68, 8.87, 22.158], [0.917, 5.142, 19.541], [4.05, 3.505, 17.765], [7.775, 9.101, 16.224], [4.837, 0.117, 21.658], [10.058, 1.861, 23.628], [10.088, 0.108, 21.673], [0.077, 7.111, 19.467], [10.48, 0.11, 19.548], [2.766, 1.659, 16.929], [5.683, 3.68, 16.07], [1.357, 3.248, 17.569], [1.676, 3.927, 12.446], [4.301, 9.735, 11.045], [8.81, 5.398, 19.801], [1.049, 1.768, 19.849], [10.246, 8.075, 12.322], [9.316, 8.096, 14.203], [3.567, 5.612, 16.185], [10.145, 9.062, 16.014], [1.301, 2.296, 11.534], [4.111, 6.102, 12.074], [6.163, 5.354, 20.132], [7.142, 7.695, 13.757], [10.041, 0.47, 15.133], [9.614, 7.806, 17.852], [3.285, 2.833, 13.524]]}, "structure_after_r2SCAN": {"cell_angstrom": [10.5, 10.5, 29.0], "elements": "Si O O O O O Si O O O O O Si Si O Si O O O Si O O O Si O Si Si Si O O Si Si O Si Si Si O O O Si Si O Si O O Si O O O O O Si O Si O O O O Si O Si O Si O O O O O O O O O O O O O O O Hf Hf O O O O O Hf Hf Hf Hf O O O O O O O Hf O Hf Hf O Hf O Hf Hf O O O O O Hf O O O O O O Hf O O O Hf O O Hf Hf O Hf O O Hf O Hf Hf O Hf O O O O O O Hf Hf Y Y O O O O O Y O O Y Li Li O Y O O Y", "tags": "110111110011111110000100100001110110001000001000001010101010001011100111111222121221212111212211212222212221112112122112121111122212212211122211111111111111111111", "positions_angstrom": [[9.553, 1.042, 11.677], [1.5, 6.687, 12.461], [5.498, 1.942, 7.887], [5.491, 7.589, 12.093], [7.97, 1.401, 11.784], [3.663, 7.333, 10.323], [2.442, 6.632, 9.523], [4.426, 2.009, 15.166], [8.62, 5.064, 6.788], [3.021, 6.167, 8.094], [2.752, 1.179, 12.182], [8.249, 7.229, 11.688], [4.952, 8.285, 10.765], [6.741, 1.538, 12.834], [1.933, 5.326, 10.294], [-0.029, 3.909, 16.39], [6.914, 1.907, 16.086], [2.45, 4.68, 5.885], [6.457, 4.384, 8.116], [3.416, 8.642, 6.349], [3.221, 0.674, 7.527], [8.262, 5.82, 9.354], [1.993, 8.897, 7.145], [6.089, 3.212, 7.065], [1.281, 10.558, 17.498], [8.752, 9.887, 7.41], [2.376, 6.126, 6.579], [6.188, 8.374, 7.9], [5.011, 3.895, 6.062], [3.819, 1.596, 9.961], [1.124, 5.294, 11.739], [4.046, 0.793, 11.346], [9.232, 0.253, 6.11], [8.428, 5.79, 10.978], [0.165, 1.855, 14.395], [0.744, 7.982, 7.671], [3.233, 3.182, 7.88], [9.786, 8.64, 7.582], [1.139, 7.614, 9.233], [7.53, 5.58, 7.904], [8.826, 3.444, 6.689], [0.48, 1.343, 7.728], [0.002, 1.269, 6.168], [3.533, 9.895, 5.318], [9.996, 5.386, 11.358], [3.462, 3.5, 6.281], [7.404, 2.807, 6.217], [4.726, 8.61, 7.282], [8.807, 0.345, 8.729], [3.287, 2.171, 5.374], [6.669, 5.578, 14.195], [3.953, 1.818, 8.429], [9.924, 10.017, 11.604], [2.821, 0.724, 5.921], [6.826, 4.116, 17.761], [9.991, 2.781, 5.761], [4.78, 4.502, 12.742], [9.069, 2.975, 8.231], [6.389, 4.566, 12.942], [6.768, 6.92, 7.481], [9.789, 1.638, 8.788], [0.836, 6.633, 6.741], [7.308, 5.413, 18.659], [7.237, 9.408, 7.236], [5.301, 1.561, 12.054], [10.212, 1.82, 10.33], [10.396, 1.887, 12.78], [3.229, 7.18, 5.668], [1.272, 0.677, 5.407], [7.318, 4.782, 11.623], [0.448, 5.418, 16.401], [6.002, 8.443, 9.515], [8.931, 8.86, 19.682], [3.635, 5.413, 19.317], [9.07, 0.11, 17.677], [9.979, 5.375, 23.234], [1.922, 5.381, 23.273], [7.49, 3.633, 21.465], [10.48, 3.383, 19.271], [0.774, 0.126, 22.854], [1.003, 8.904, 19.449], [10.016, 3.625, 21.276], [1.923, 8.874, 23.273], [3.791, 1.86, 19.565], [4.723, 5.387, 23.215], [2.464, 8.987, 17.939], [3.354, 8.88, 21.738], [7.827, 1.8, 17.861], [2.326, 5.208, 17.533], [4.094, -0.043, 17.334], [4.725, 1.886, 23.216], [1.734, 7.106, 17.948], [10.016, 7.127, 21.277], [4.764, 7.132, 21.256], [2.074, 8.631, 15.782], [6.596, 10.548, 17.725], [8.607, 5.383, 21.761], [4.214, 7.678, 17.369], [8.606, 1.883, 21.76], [0.774, 7.128, 22.855], [7.492, 7.135, 21.465], [6.014, 0.135, 22.848], [4.723, 8.884, 23.212], [3.656, 7.558, 15.491], [0.775, 3.626, 22.855], [2.236, 0.127, 21.455], [4.763, 3.63, 21.26], [5.104, 8.733, 14.803], [1.746, 1.977, 14.775], [6.893, 6.824, 17.94], [6.016, 3.634, 22.848], [9.354, 3.336, 17.476], [6.19, 8.838, 19.4], [7.163, 5.385, 23.278], [8.93, 1.92, 19.639], [2.238, 3.63, 21.458], [9.979, 8.883, 23.232], [7.764, 8.809, 18.001], [6.258, 1.973, 19.172], [1.925, 1.876, 23.273], [6.72, 0.298, 13.843], [6.016, 7.134, 22.845], [3.692, 8.925, 19.601], [10.046, 3.256, 14.986], [5.058, 7.183, 19.184], [4.961, 3.573, 19.178], [6.775, 3.042, 13.533], [3.355, 1.879, 21.741], [7.166, 1.886, 23.283], [7.488, 0.136, 21.466], [5.975, 10.474, 15.712], [7.163, 8.886, 23.279], [3.354, 5.382, 21.74], [5.086, 0.186, 19.16], [2.235, 7.13, 21.454], [8.606, 8.885, 21.759], [0.863, 5.181, 19.212], [4.033, 3.596, 17.389], [7.446, 9.053, 15.898], [4.762, 0.133, 21.26], [9.983, 1.877, 23.229], [10.014, 0.123, 21.274], [-0.009, 7.124, 19.098], [10.452, 0.13, 19.186], [2.781, 1.695, 16.762], [5.738, 3.674, 15.76], [1.308, 3.323, 17.258], [1.641, 3.948, 12.417], [4.333, 9.754, 11.054], [8.743, 5.44, 19.422], [1.022, 1.798, 19.51], [10.223, 8.004, 12.19], [9.322, 8.131, 14.063], [3.361, 5.609, 15.738], [10.174, 9.13, 15.785], [1.291, 2.321, 11.462], [4.089, 6.146, 12.044], [6.112, 5.366, 19.768], [7.113, 7.834, 13.808], [9.996, 0.549, 14.961], [9.519, 7.783, 17.474], [3.294, 2.863, 13.43]]}, "run_times": ["melt and quench of 2 cells with the learned potential PET-MAD, 64 runs (162 atoms): 1,920 to 5,790 s each on 4 vCPUs (AMD EPYC, Intel Xeon).", "r²SCAN relaxation, 128 runs (162 atoms): 92 to 1,271 s each on 16 vCPUs (AMD EPYC, Intel Xeon).", "HSE06 single point, 4 runs (162 atoms): 438 to 804 s each on 16 vCPUs (AMD EPYC, Intel Xeon)."]}